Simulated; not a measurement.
{"formula": "Ag2Zn9Al", "space_group": "P4/mmm", "property": "Bader charges", "method": {"name": "r²SCAN, with Bader's analysis of the density", "program": "our DFT code", "known_error": "In our tests on over 100 crystals, our DFT code's and VASP's mean charges of an element differed by 0.01 e in the median, and by about 0.3 e at most, in perchlorates, where our DFT code's match a calculation with all the electrons."}, "notes": ["Sites are numbered by element in the order of the structure's list, and are given only where an element's atoms differ by 0.05 e or more.", "A Bader charge is not an oxidation state: in a salt it's usually smaller, and in an alloy it also counts how the atoms share the space.", "Our own script averages the atoms' charges, and gives any maximum of the density on a bond between two like atoms of a non-metal or metalloid to those atoms.", "Electrons between the atoms, as in an electride, count as an atom's unless the density has a maximum there."], "values": {"mean_charges_e": {"Ag": -0.34, "Zn": -0.02, "Al": 0.82}, "charges_of_unlike_sites_e": {"Zn1": -0.27, "Zn2": 0.11, "Zn3": 0.14, "Zn4": -0.09}, "mean_basin_volumes_Å3": {"Ag": 17.8, "Zn": 14.5, "Al": 12.0}}, "structure": {"cell": {"a": 3.873, "c": 11.88}, "sites": [["Ag", "2g", 0, 0, 0.3311], ["Zn", "1c", 0.5, 0.5, 0], ["Zn", "2e", 0, 0.5, 0.5], ["Zn", "2h", 0.5, 0.5, 0.3354], ["Zn", "4i", 0, 0.5, 0.1631], ["Al", "1a", 0, 0, 0]], "relaxed_in": "r²SCAN", "starting_structure": "a calculated one from the Alexandria database"}, "ground_state": {"method": "r²SCAN", "program": "our DFT code", "energy_above_hull_meV_per_atom": 53, "magnetic_order": "none"}, "run_times": {"this_property": ["Our DFT code, r²SCAN single point with Bader charges (12 atoms, 486 k-points): 30 s on 4 vCPUs (AMD EPYC)."]}}